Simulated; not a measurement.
{"formula": "Nd2(CN2)S2", "space_group": "C2/m", "property": "refractive index and optical absorption", "method": {"name": "r²SCAN by independent particles, moved to HSE06's gap, without excitons, local fields, phonons or spin–orbit coupling", "program": "our DFT code", "known_error": "We have no test with 4f electrons held in the core, and in our tests on 54 other crystals with direct gaps over 1.2 eV, it missed the refractive index measured below the gap by 3% on average."}, "notes": ["Local fields, which are strong in a molecule or a molecular ion, would lower the index most along its bonds, and can halve the birefringence. The 4f electrons of Nd are held in the core, so every transition from or to them is missing, and the real crystal can absorb light below these onsets.", "The onsets share the error of HSE06's gap. In our tests on six semiconductors with 4f electrons in the core, HSE06's gap was narrower than the measured one, mostly an edge of absorption, by 0.35 eV on average and by up to 0.6.", "Coordinates of k are in the reciprocal axes of the conventional cell.", "The remaining notes are on the crystal's structure and ground state.", "Nd is calculated as trivalent, with its 4f electrons held in the core, so their moment and levels are left out. Its PAW file is pslibrary's, regenerated with an added f projector that was set by agreement with VASP.", "The gap in r²SCAN is usually too narrow, but the 4f levels that are left out, above all Pr's and Tb's, can really lie inside a wide gap, and make the real one narrower still."], "structure": {"cell": {"a": 9.297, "b": 4.178, "c": 6.993, "beta": 98.47}, "sites": [["Nd", "4i", 0.3189, 0, 0.2531], ["C", "2a", 0, 0, 0], ["N", "4i", 0.1195, 0, 0.9452], ["S", "4i", 0.3719, 0, 0.6615]], "relaxed_in": "r²SCAN", "starting_structure": "a calculated one from the Alexandria database"}, "values": {"refractive_index_at_long_wavelengths": 2.29, "electronic_permittivity": 5.23, "refractive_index_at_589_nm": 2.38, "refractive_index_at_589_nm_by_polarisation": {"along b": 2.23, "at 21° from c": 2.28, "at 13° from a": 2.62}, "birefringence_at_long_wavelengths": 0.351, "birefringence_at_589_nm": 0.395, "abbe_number": 18, "onset_of_direct_absorption_at_1_per_μm_eV": 3.94, "onset_above_band_gap_eV": 0.18, "onset_of_direct_absorption_at_10_per_μm_eV": 4.12, "direct_absorption_at_589_nm_per_μm": 0, "efficiency_of_an_ideal_solar_cell_0.5_μm_thick_by_direct_absorption_percent": 0.1}, "ground_state": {"method": "r²SCAN", "program": "our DFT code", "energy_above_hull_meV_per_atom": 0, "magnetic_order_without_4f_moments": "none"}, "notes_on_the_results": {"notes": ["Every transition is moved up by 0.61 eV, which makes the least direct gap 3.79 eV, as in HSE06. The band gap in HSE06 is 3.76 eV, and without phonons nothing is absorbed between the two.", "The transition across r²SCAN's least direct gap, at the zone-boundary point k = (1, 0, 0), is forbidden or nearly so: its Kane energy 2|p|²/m is under 0.01 eV. The first transition at that point whose mean Kane energy is 1 eV or more lies 1.05 eV higher.", "The polarisations' onsets lie close together: their spread, from where one reaches 1 per μm to where all do, is 0.06 eV.", "Up to 11 eV, the mean ε₂, smoothed by 0.1 eV, has a peak of 9.2 at 6.8 eV."]}, "run_times": {"this_property": ["Our DFT code, HSE06 single point with band energies (7 atoms, 50 k-points, bands at 8 k-points): 47 s on 16 vCPUs (Intel Xeon).", "Our DFT code, r²SCAN single point with independent-particle optics (7 atoms, 120 k-points, 60-point k-mesh for the optics, 61 bands, k·p interpolation between the k-points): 45 s on 4 vCPUs (Intel Xeon).", "Our DFT code, r²SCAN single point with independent-particle optics (7 atoms, 120 k-points, 1 k-point for the optics, 24 empty bands): 15 s on 4 vCPUs (Intel Xeon).", "Together these used 17 vCPU-minutes."]}}